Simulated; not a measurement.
{"formula": "TiPt", "space_group": "Pmma", "property": "core-level shift in X-ray photoemission", "of": {"line": "Ti 2p", "reference": "titanium, in space group 194"}, "method": {"name": "r²SCAN without spin–orbit coupling, with a core electron lifted to the Fermi level on one atom in a supercell of 48 atoms, and the valence electrons relaxed (ΔSCF), with collinear spins in the supercells of both the crystal and the reference. Our own script subtracts the reference crystal's result", "program": "VASP 6.6.1", "known_error": "Our only tests on magnets were ten lines of Fe, Co, Ni, NiO, Co₃Sn₂S₂, CuBi₂O₄ and VN (to which r²SCAN gives moments), of which divalent Cu's lay 1.5 eV below the measured one, and the others from 0.7 below to 0.4 above, while in ionic oxides without moments most lines were about 1 eV too high. Those tests allowed no spin in the references, or in crystals without moments."}, "notes": ["A positive shift is a higher binding energy than the reference's. The initial-state part is from the level's depth in the ground state, and the screening part is positive where the hole is screened less well than in the reference. Satellites, vibrations and surfaces are left out.", "The reference was calculated at its measured structure.", "The remaining notes are on the crystal's structure and ground state.", "A real form can lie above another if it is made at high pressure or temperature. DFT can also misrank two forms, as r²SCAN puts rutile above anatase, and hcp Co above bcc."], "caution": "Some of these results are doubtful; see the notes after them.", "structure": {"cell": {"a": 4.594, "b": 2.774, "c": 4.854}, "sites": [["Ti", "2e", 0.25, 0, 0.1992], ["Pt", "2f", 0.25, 0.5, 0.687]], "relaxed_in": "r²SCAN", "starting_structure": "a calculated one from the Materials Project"}, "values": {"binding_energy_from_the_fermi_level_eV": 453.95, "binding_energy_shift_eV": 0.15, "initial_state_part_eV": 0.49, "screening_part_eV": -0.35, "counted_from": "the Fermi level", "reference_counted_from": "the Fermi level"}, "ground_state": {"method": "r²SCAN", "program": "our DFT code", "energy_above_hull_meV_per_atom": 7, "magnetic_order": "antiferromagnetic", "kind_of_order_is_decided_in_this_method": false}, "notes_on_the_results": {"notes": ["The spins were started in the crystal's antiferromagnetic order. The calculated moment on Ti, if it is real, would split the line into a multiplet. That is left out, since the level is averaged over both spins, so a spectrum's tallest peak may lie elsewhere. The hole changes its atom's valence moment from 0.4 to 2.0 μB. A real line then has satellites, and this is the energy of its best screened part.", "In the reference, the hole changes its atom's moment from 0.0 to 2.2 μB, which is part of the screening there.", "The level's depth is from the crystal's own cell, and the screening part from two runs of the supercell with the same settings, with the hole and without. There the hole's atom is a species of its own, and the others may have softer PAW files. In the reference, the hole's atom was started with 2 μB, which lasts only with the hole, and the energy with the hole was minimised directly, since mixing can lose that moment. A moment can lower a hole's energy by tenths of an eV, so this shift shouldn't be set beside one that was calculated without spin. No other start or filling of the orbitals was tried. With the hole, the reference's other atoms take moments of up to 0.4 μB, so its energy may depend somewhat on the supercell's size.", "The remaining notes are on the crystal's structure and ground state.", "The crystal lies 7 meV per atom above another structure of this formula, one built by analogy in space group P2_1/m.", "The magnetic order is undecided, since the lowest states are too close to rank with confidence. DFT often gives a metal weak moments that the real one lacks, so this one's may not be real."]}, "run_times": {"this_property": ["VASP, r²SCAN ground state with its core levels, 2 runs: 37 s (2 atoms, 6,776 k-points) and 5.7 min (8 atoms, 728 k-points, spin-polarised) on 16 vCPUs (AMD EPYC).", "VASP, r²SCAN ΔSCF core-level binding energy from a ground state and a core-hole run, 2 runs (spin-polarised): 47 min (36 atoms, 4×4×4 k-mesh) and 65 min (48 atoms, 36 k-points) on 16 vCPUs (AMD EPYC).", "Together these used 31 vCPU-hours.", "Its runs, timed or not, include those on its reference."]}}